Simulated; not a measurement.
{"formula": "KCuSnCl6", "space_group": "P-31c", "property": "orbital make-up of the electronic states", "method": {"name": "r²SCAN+rVV10, with Löwdin's projections of the states", "program": "our DFT code", "known_error": "In our tests on 61 crystals, our DFT code and VASP agreed within 0.05 eV on a centre and 1 point on a share nine times in ten, but another choice of orbitals often changes a share by 10 to 60% of itself, and typically moves a centre by 0.1 eV, or by 0.3 for an early metal's d and 0.7 for a metal's p."}, "notes": ["Our DFT code projects the states on free atoms' orbitals, made orthogonal by Löwdin's method, and our own script averages over energy, so counts and shares are approximate.", "A shell's centre is the mean energy of the middle 80% of its filled states, over all its element's atoms, and its marks are the means around their 10% and 90% points. Its count includes its share of the bonds, so a formally empty shell has one too.", "Energies are from the valence-band top, and states are counted down to −12 eV, or −17 for K 3p, Sn 5s, Sn 5p and Cl 3p. A shell may have gaps between its marks, so its centre is a mean and needn't be a level. Weight in a distant band can pull a mark far out, and the centre too.", "The shares of the highest filled and the lowest empty state are means over any states that are degenerate with them. Those within 0.3 eV can differ, since a flatter band nearby can outweigh that state.", "The rest of the states lies in shells that aren't named, such as most elements' outer s, or in no orbital, as between the atoms. Most metals' empty p shells aren't projected on, so their neighbours' counts and shares take in part of that weight.", "These states are calculated without spin–orbit coupling, which would split Sn 5p.", "The remaining notes are on the crystal's structure and ground state.", "r²SCAN binds monovalent Cu in halides too weakly against divalent Cu and the metal, by 0.3 to 0.5 eV for each Cu atom in our tests against measurement. So it makes the real CuCl, CuBr and CuI unstable, and halides with less Cu too stable.", "r²SCAN+rVV10 puts Cu's and Ag's filled d levels too high, so such a compound's gap is typically 1 to 2 eV too narrow, and can close."], "structure": {"cell": {"a": 6.46, "c": 13.396}, "sites": [["K", "2b", 0, 0, 0], ["Cu", "2c", "1/3", "2/3", 0.25], ["Sn", "2d", "2/3", "1/3", 0.25], ["Cl", "12i", 0.0059, 0.3714, 0.645]], "relaxed_in": "r²SCAN+rVV10", "starting_structure": "a calculated one from the Alexandria database"}, "values": {"filled_shells": {"K 3p": {"electrons_per_atom": 6.0, "centre_eV": -13.72, "lower_mark_eV": -13.8, "upper_mark_eV": -13.7}, "Cu 3d": {"electrons_per_atom": 9.8, "centre_eV": -0.52, "lower_mark_eV": -2.2, "upper_mark_eV": 0.0}, "Sn 5s": {"electrons_per_atom": 0.9, "centre_eV": -8.67, "lower_mark_eV": -8.8, "upper_mark_eV": -6.4}, "Sn 5p": {"electrons_per_atom": 1.7, "centre_eV": null, "lower_mark_eV": null, "upper_mark_eV": -5.4}, "Cl 3p": {"electrons_per_atom": 5.5, "centre_eV": -4.08, "lower_mark_eV": -5.9, "upper_mark_eV": -3.0}}, "shares_within_0.3_eV_of_the_valence_band_top_percent": {"Cu 3d": 81, "Cl 3p": 17, "the rest": 2}, "shares_within_0.3_eV_of_the_conduction_band_bottom_percent": {"Cl 3p": 48, "Sn 5s": 40, "Cu 3d": 4, "the rest": 8}, "shares_of_the_highest_filled_state_percent": {"Cu 3d": 79, "Cl 3p": 19, "the rest": 1}, "shares_of_the_lowest_empty_state_percent": {"Cl 3p": 39, "Sn 5s": 35, "Cu 3d": 6, "the rest": 19}}, "ground_state": {"method": "r²SCAN+rVV10", "program": "our DFT code", "energy_above_hull_meV_per_atom": 49, "magnetic_order": "none"}, "notes_on_the_results": {"notes": ["Part of Sn 5p lies far down, among the s bands, which pull its lower mark down to −16.5 eV, and can pull its centre too, which comes out at −9.29 eV, so neither is given as a value.", "The highest energy at which K 3p holds most of the states is −13.63 eV, and the next band begins 4.80 eV above that."]}, "run_times": {"this_property": ["Our DFT code, r²SCAN+rVV10 single point with density of states (18 atoms, 108 k-points, 500-point k-mesh for the density of states): 59 s on 16 vCPUs (Intel Xeon)."]}}